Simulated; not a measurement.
{"formula": "Be2TeSe", "space_group": "I-42d", "property": "point defect", "of": {"defect": "Al on Be's site"}, "method": {"name": "r²SCAN supercell at one k-point, searched from several starting structures in PBEsol, corrected for its size, and set against HSE06's band edges", "program": "VASP 6.6.1, with our DFT code for the band edges and the permittivity, and pydefect 0.10.1 for the correction"}, "notes": ["Charges from +1 to −1 were calculated, in a supercell of 48 atoms whose images lie 10.1 Å apart. There, at one mean-value k-point, away from Γ, VASP relaxed twelve defect structures with PBEsol, and then, with r²SCAN, the best at each charge that the defect held. A relaxation stops, often at its first step in the second functional, once it is predicted to gain under 4 meV more in the first or 8 meV in the second, and that gain is counted. One that runs out of steps may have up to 50 meV left. The size correction (after Kumagai and Oba) uses a static permittivity of 8.0.", "The remaining notes are on the crystal's structure and ground state.", "The gap in r²SCAN is typically 20 to 30% too narrow, by our tests.", "With spin–orbit coupling a gap in r²SCAN is usually too narrow, so it needn't be nearer the real one than the gap without."], "caution": "Some of these results are doubtful; see the notes after them.", "values": {"host_band_gap_eV": 2.95, "stable_charges": null, "transition_levels": [{"charges": "+1/0", "above_valence_band_eV": null, "below_conduction_band_eV": null}, {"charges": "0/-1", "above_valence_band_eV": null, "below_conduction_band_eV": null}], "formation_energy_with_fermi_level_at_valence_band_top_eV": {"+1": -0.88, "0": null, "-1": 4.67}, "formation_energy_with_fermi_level_in_mid_gap_eV": 0.6, "growth_for_these_energies": {"favours_the_defect": "most", "chemical_potentials_from_elements_at_0_K_eV": {"Al": -0.01, "Be": 0.0}, "in_equilibrium_with": ["the phases into which the crystal would decompose, in its place", "solid BeTe from the Materials Project", "solid AlTe (structure by analogy)"]}, "unpaired_electrons": {"+1": 0, "0": 1, "-1": 0}}, "structure": {"cell": {"a": 5.412, "c": 10.811}, "sites": [["Be", "8d", 0.2779, 0.25, 0.125], ["Te", "4a", 0, 0, 0], ["Se", "4b", 0, 0, 0.5]], "relaxed_in": "r²SCAN", "starting_structure": "a calculated one from the Alexandria database"}, "ground_state": {"method": "r²SCAN", "program": "our DFT code", "energy_above_hull_meV_per_atom": 28, "magnetic_order": "none"}, "notes_on_the_results": {"notes": ["Aligned by the mean electrostatic potential, HSE06's valence-band top lies 0.31 eV below r²SCAN's, and its conduction-band bottom 0.03 eV above r²SCAN's, whose gap is 2.62 eV with the supercell's settings. These values leave out spin–orbit coupling, which narrows the ground state's gap by 0.19 eV. Unless it is said below, a deep level stays put while those edges move, so its depth changes by that edge's shift.", "The charges' crossing (+1/−1) lies 2.77 eV above the valence-band top.", "At a charge of +1, it has 2 Se at 2.39 Å and 2 Te at 2.58 Å, where Be had 2 Se at 2.26 Å and 2 Te at 2.43 Å. At a charge of −1, it has 1 Be at 2.34 Å, 2 Se at 2.46 to 2.50 Å and 1 Te at 2.61 Å, where Be had 2 Se at 2.26 Å and 2 Te at 2.43 Å (of which 1 Te is now 3.22 Å away), and lies 0.9 Å off the site. At a charge of 0 the defect has the localised electron. 26% of its orbital is on one Al, with 28% in all on two Se and 13% on one Te nearby. The Al's 2 bonds to Se, of 2.39 Å, lengthen by 0.07 Å, and its 2 bonds to Te, of 2.58 Å, lengthen by between 0.05 and 0.16 Å. The Al moves 0.34 Å relative to those neighbours.", "These energies put the crystal 28 meV per atom above its competing phases of other formulas, which is within the functional's error, so it is taken as level with them, which narrows the chemical potentials' range or fixes them.", "The following capture's numbers are only for information, and aren't settled, since the energy of one of its two charges isn't. At a charge of 0 the defect can capture a hole from the valence-band top, which frees 2.62 eV. The atoms then move, by 4.4 amu^½ Å in mass-weighted distance, and give 0.63 eV to phonons, so the emission peaks at 1.99 eV. Of that relaxation, 0.07 eV is the correction for the cell's size, mostly for the ions' polarisation beyond it. The motion and its forces are only those within the cell. By the forces that set off that motion, the phonons' mean energy is 30 meV, and so the Huang–Rhys factor is 21. That makes the band 0.33 eV wide at half its height in the cold, and 0.45 eV at 300 K. The two states' parabolas cross 1.6 eV up, which is the classical barrier to capture without light. Any error in HSE06's gap passes into these energies.", "At a charge of 0 the electron is loosely trapped. In our tests such ones came out up to 1.1 eV deeper than in HSE06, so that charge's energy and levels aren't settled.", "These numbers aren't settled, and are only for information. The charges that came out stable are +1, 0 and −1. With the Fermi level at the valence-band top, the formation energy came out at 1.75 eV at a charge of 0. A localised carrier's energy is from an orbital of the distorted cell without it, and moves with its band edge from r²SCAN to HSE06. Counted from the valence-band top, the runs put the level (+1/0) at 2.62 eV and the level (0/−1) at 2.92 eV.", "With the Fermi level less than 0.88 eV above the valence-band top its energy is below zero, so it would form until it had pushed the Fermi level back.", "Only the nearest neighbours are listed, so longer bonds may be left out. HSE06 often makes so wide a gap too narrow, by a few tenths of an eV or, in the widest, by over 2 eV, so levels may lie further from one edge or both than is given, and one just inside the true gap may be missed. The edges' error also passes into the formation energies of charged states, and of those with a shallow or localised carrier."], "on_the_method": {"known_error": "Twenty donors' levels were 0.15 eV from measured ones on average, but the seven deeper than 0.1 eV were 0.4 off and the worst 1.4; formation energies were 0.5 eV off for Schottky and Frenkel pairs, nearly all in halides, and a like calculation of neutral oxygen vacancies was 0.8 eV off."}}, "run_times": {"this_property": ["Our DFT code, r²SCAN single point (8 atoms, 75 k-points): 6 s on 4 vCPUs (Intel Xeon Platinum 8375C).", "Our DFT code, HSE06 single point with band energies (8 atoms, 75 k-points, bands at 1 k-point): 41 s on 16 vCPUs (AMD EPYC).", "Our DFT code, r²SCAN single point with band energies (8 atoms, 147 k-points, bands at 4 k-points): 9 s on 4 vCPUs (AMD EPYC).", "Our DFT code, r²SCAN DFPT Γ-point phonons, permittivity and Born charges with their ground state (8 atoms, 5×5×5 k-mesh, further k-points of its own for the field's response): 16 s on 16 vCPUs (AMD EPYC).", "pydefect, finite-size charge corrections, 19 runs: 2 to 5 s each on 4 vCPUs (AMD EPYC), summing to 49 s.", "Its runs, timed or not, include those on the perfect crystal, and any on an element, but not those behind its hull of competing phases."]}}